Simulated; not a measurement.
{"formula": "SrCaInSn", "space_group": "F-43m", "property": "plasma frequency and Fermi velocity", "method": {"name": "r²SCAN", "program": "The DFT code and BoltzTraP2 26.3.1", "known_error": "In our tests on 28 metals, its plasma frequencies missed the measured ones by 13% in the median and were mostly too high, most of all in the magnets Fe and FeSn, at 1.7 and 2.6 times the measured."}, "notes": ["BoltzTraP2 interpolated the bands from 165 irreducible k-points. The sums over the Fermi surface are at 300 K, without spin–orbit coupling. The plasma frequency is Drude's, unscreened. All electrons are taken to have one mean free path λ, which isn't calculated. Correlations that make electrons heavier are left out."], "values": {"plasma_frequency_eV": 5.78, "rms_fermi_velocity_1e5_m_per_s": 8.46, "resistivity_times_mean_free_path_1e-16_ohm_m2": 12.8}, "structure": {"cell": {"a": 7.9}, "sites": [["Sr", "4a", 0, 0, 0], ["Ca", "4b", 0.5, 0.5, 0.5], ["In", "4c", 0.25, 0.25, 0.25], ["Sn", "4d", 0.75, 0.75, 0.75]], "relaxed_in": "r²SCAN", "starting_structure": "a calculated one from the Alexandria database"}, "ground_state": {"method": "r²SCAN", "program": "dft", "energy_above_hull_meV_per_atom": 126, "magnetic_order": "none"}, "notes_on_the_results": {"notes": ["On their own k-mesh, these sums have 0.55 states per eV and atom at the Fermi level."]}, "run_times": {"this_property": ["r²SCAN single point with band energies, 5 runs (4 atoms, 7×7×7 k-mesh): from 8 s (bands at 35 k-points) to 22 s (bands at 320 k-points) on 4 vCPUs, summing to 65 s.", "BoltzTraP2, band interpolation and Boltzmann transport, 3 runs (4 atoms, 4 bands): from 10 s (35 irreducible k-points) to 14 s (165 irreducible k-points) on 4 vCPUs (AMD EPYC), summing to 36 s.", "Together these used 6.7 vCPU-minutes."]}}